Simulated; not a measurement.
{"formula": "Si", "space_group": "Imma", "property": "orbital make-up of the electronic states", "method": {"name": "r²SCAN, with Löwdin's projections of the states", "program": "our DFT code", "known_error": "In our tests on 61 crystals, our DFT code and VASP agreed within 0.05 eV on a centre and 1 point on a share nine times in ten, but another choice of orbitals often changes a share by 10 to 60% of itself, and typically moves a centre by 0.1 eV, or by 0.3 for an early metal's d and 0.7 for a metal's p."}, "notes": ["Our DFT code projects the states on free atoms' orbitals, made orthogonal by Löwdin's method, and our own script averages over energy, so counts and shares are approximate.", "A shell's centre is the mean energy of the middle 80% of its filled states, over all its element's atoms, and its marks are the means around their 10% and 90% points. Its count includes its share of the bonds, so a formally empty shell has one too.", "Energies are from the valence-band top, and states are counted down to −17 eV. A shell may have gaps between its marks, so its centre is a mean and needn't be a level. Weight in a distant band can pull a mark far out, and the centre too.", "The shares of the highest filled and the lowest empty state are means over any states that are degenerate with them. Those within 0.3 eV can differ, since a flatter band nearby can outweigh that state."], "caution": "Some of these results are doubtful; see the notes after them.", "structure": {"cell": {"a": 3.851, "b": 7.359, "c": 17.584}, "sites": [["Si", "4e", 0, 0.25, 0.2093], ["Si", "4e", 0, 0.25, 0.7861], ["Si", "8h", 0, 0.0094, 0.8695], ["Si", "8h", 0, 0.0802, 0.5583]], "relaxed_in": "r²SCAN", "starting_structure": "a calculated one from the Open Quantum Materials Database"}, "values": {"filled_shells": {"Si 3p": {"electrons_per_atom": 2.8, "centre_eV": -3.38, "lower_mark_eV": -8.3, "upper_mark_eV": -1.0}}, "shares_within_0.3_eV_of_the_valence_band_top_percent": {"Si 3p": 96, "the rest": 4}, "shares_within_0.3_eV_of_the_conduction_band_bottom_percent": {"Si 3p": 54, "the rest": 46}, "shares_of_the_highest_filled_state_percent": {"Si 3p": 95, "the rest": 5}, "shares_of_the_lowest_empty_state_percent": {"Si 3p": 52, "the rest": 48}}, "ground_state": {"method": "r²SCAN", "program": "our DFT code", "energy_above_hull_meV_per_atom": 78, "magnetic_order": "none"}, "notes_on_the_results": {"notes": ["The rest of the states lies in shells that aren't named, such as most elements' outer s, or in no orbital, as between the atoms. At the conduction-band bottom it is so large that the named shells are a poor description.", "The remaining notes are on the crystal's structure and ground state.", "Another structure of this formula, a measured one (COD 4104917) in space group Fd-3m, lies 78 meV per atom below the crystal.", "At its size, the gap in r²SCAN is typically 20 to 40% too narrow, by our tests, and can be under half the real one."]}, "run_times": {"this_property": ["Our DFT code, r²SCAN single point with density of states (12 atoms, 7×7×7 k-mesh, 15×15×15 k-mesh for the density of states): 20 s on 16 vCPUs (AMD EPYC)."]}}